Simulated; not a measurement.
{"formula": "RbLiU2Se5", "space_group": "I4/mcm", "property": "effective masses", "method": {"name": "r²SCAN+rVV10 without spin–orbit coupling or phonons, as the bare bands' conductivity masses, averaged over each edge's carriers at 300 K", "program": "The DFT code and BoltzTraP2 26.3.1"}, "notes": ["A carrier's mass is the harmonic mean over directions.", "The distance to the next band is the least at one k-point, among the states within 0.1 eV of the edge.", "A density-of-states mass is that of one band with both spins which would hold as many carriers.", "The moments are held in their order, which a real crystal may have lost at 300 K. Another order, even of nearly the same energy, can halve or double a heavy mass.", "In reality an actinide's 5f bands are much changed by spin–orbit coupling and by correlation, which are left out, so the figures for any edge that is made of them are only a rough guide.", "Coordinates of k are in the reciprocal axes of the conventional cell.", "The remaining notes are on the crystal's structure and ground state.", "A partly filled 5f shell has several states in r²SCAN, and a calculation can end in one that is up to 0.1 eV per atom above the lowest, with another gap and another ranking of the magnetic orders.", "The ground state's moments on uranium are the spins alone, without the orbital moments that spin–orbit coupling brings. The real moments on uranium, and their order, may be quite different, or they may vanish.", "r²SCAN puts the filled 5f levels of uranium too high and the empty ones too low, so the real gap may be much wider than r²SCAN's.", "r²SCAN+rVV10 can choose the wrong magnetic order, or give one to a crystal that really has none."], "caution": "Some of these results are doubtful; see the notes after them.", "structure": {"cell": {"a": 7.958, "c": 14.658}, "sites": [["Rb", "4a", 0, 0, 0.25], ["Li", "4b", 0, 0.5, 0.25], ["U", "8h", 0.1611, 0.6611, 0], ["Se", "4c", 0, 0, 0], ["Se", "16l", 0.1453, 0.6453, 0.3769]], "relaxed_in": "r²SCAN+rVV10", "starting_structure": "a calculated one from the Alexandria database"}, "values": {"electron_mass_mₑ": 3.8, "electron_masses_by_direction_mₑ": {"in the ab plane": 2.6, "along c": 45}, "electron_density_of_states_mass_mₑ": 3.5, "effective_density_of_conduction_states_at_300_K_per_cm3": 1.7e+20, "conduction_bottom_at": "zone-boundary point k = (0, 0, 1)", "distance_to_the_next_conduction_band_of_its_spin_eV": 0.0, "distance_to_the_conduction_bottom_of_the_other_spin_eV": 0.76, "hole_mass_mₑ": 2.6, "hole_masses_by_direction_mₑ": {"in the ab plane": 2.0, "along c": 7.5}, "hole_density_of_states_mass_mₑ": 2.0, "effective_density_of_valence_states_at_300_K_per_cm3": 7e+19, "valence_top_at": "Γ", "distance_to_the_next_valence_band_of_its_spin_eV": 0.0, "distance_to_the_valence_top_of_the_other_spin_eV": 0.24}, "ground_state": {"method": "r²SCAN+rVV10", "program": "dft", "energy_above_hull_meV_per_atom": 1, "magnetic_order": "ferromagnetic", "kind_of_order_is_decided_in_this_method": false}, "notes_on_the_results": {"notes": ["Those differ slightly, which adds to the error of any difference between the runs, and can by itself fail a check.", "HSE06 puts the valence top at zone-boundary point k = (0, 0, 1), so the holes' masses may differ from these.", "The gap of these bands, 0.39 eV, is well under HSE06's, 1.08, so their edges may be other states than the real ones, or have other shapes.", "The remaining notes are on the crystal's structure and ground state.", "The magnetic order is undecided, since the states that were compared may fill their orbitals differently."], "on_the_method": {"known_error": "We have no test on magnets or on bands as narrow as its electrons', whose masses depend strongly on the functional, and whose real carriers often hop as small polarons."}}, "run_times": {"this_property": ["r²SCAN+rVV10 single point with band energies, 2 runs (18 atoms, 200 k-points, bands at 20 k-points, spin-polarised): 19 to 41 s each on 16 vCPUs.", "r²SCAN+rVV10 single point with band energies, 5 runs (18 atoms, 200 k-points, spin-polarised): from 3.2 min (bands at 128 k-points) to 17 min (bands at 320 k-points) on 16 vCPUs, summing to 32 min.", "BoltzTraP2, band interpolation and Boltzmann transport (18 atoms, 20 bands, 370 irreducible k-points): 5 s on 4 vCPUs (AMD EPYC).", "Together these used 8.8 vCPU-hours."]}}